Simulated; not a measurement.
{"formula": "Ca3Mn2Ir2O12", "space_group": "P1", "property": "electric field gradients and quadrupole couplings", "method": {"name": "r²SCAN+U (U = 1.7 eV on Mn)", "program": "dft", "known_error": "These runs use the DFT code's usual PAW data, as the ground state did."}, "notes": ["The gradients are for atoms at rest. Vzz is the tensor's principal value of largest size. A coupling is the size of eQVzz/h, for the isotope's tabulated quadrupole moment Q (Stone, IAEA, INDC(NDS)-0833, 2021). A site's number counts its element's sites in the structure's order.", "Spin–orbit coupling is left out, which can move the gradients at and beside Ir. In our tests it moved some heavy elements' by next to nothing, and Bi's in Bi₂Se₃ by over half.", "The gradients are those of the magnetic state, whose order, uneven filling of the orbitals or slight distortion can give a site a gradient or an asymmetry that the structure's symmetry forbids. Where it makes a site's atoms differ, the largest is given. An NQR line leaves out the hyperfine field of that order, which would split it.", "The gradient at Ir depends on how its open d shell is filled, which spin–orbit coupling, left out here, can change. In our tests on four salts of Fe with nearly degenerate d orbitals, the splittings were mostly 1.6 to 3 times too large.", "The remaining notes are on the crystal's structure and ground state.", "The magnetic orders were compared without spin–orbit coupling, which is strong on Ir, and can change which is lowest.", "r²SCAN+U can choose the wrong magnetic order, or give one to a crystal that really has none."], "caution": "The crystal's structure or ground state is in some doubt; see the notes after the results.", "values": {"sites": {"Ca1": {"Vzz_1e21_V_per_m2": 1.37, "asymmetry": 0.54, "isotope": "43Ca", "quadrupole_coupling_size_MHz": 1.35, "highest_NQR_line_MHz": 0.281}, "Ca2": {"Vzz_1e21_V_per_m2": 1.47, "asymmetry": 0.32, "isotope": "43Ca", "quadrupole_coupling_size_MHz": 1.45, "highest_NQR_line_MHz": 0.308}, "Ca3": {"Vzz_1e21_V_per_m2": -3.02, "asymmetry": 0.15, "isotope": "43Ca", "quadrupole_coupling_size_MHz": 2.98, "highest_NQR_line_MHz": 0.637}, "Mn1": {"Vzz_1e21_V_per_m2": -0.67, "asymmetry": 0.75, "isotope": "55Mn", "quadrupole_coupling_size_MHz": 5.31, "highest_NQR_line_MHz": 1.46}, "Mn2": {"Vzz_1e21_V_per_m2": 0.47, "asymmetry": 0.41, "isotope": "55Mn", "quadrupole_coupling_size_MHz": 3.75, "highest_NQR_line_MHz": 1.09}, "Ir1": {"Vzz_1e21_V_per_m2": 6.14, "asymmetry": 0.29, "Vzz_axis": "at 59° to its shortest bond (to O)", "isotope": "191Ir", "quadrupole_coupling_size_MHz": 121, "highest_NQR_line_MHz": 61.4}, "Ir2": {"Vzz_1e21_V_per_m2": 10.4, "asymmetry": 0.67, "Vzz_axis": "at 65° to its shortest bond (to O)", "isotope": "191Ir", "quadrupole_coupling_size_MHz": 206, "highest_NQR_line_MHz": 110}, "O1": {"Vzz_1e21_V_per_m2": 9.87, "asymmetry": 0.1, "isotope": "17O", "quadrupole_coupling_size_MHz": 6.11, "highest_NQR_line_MHz": 1.83}, "O2": {"Vzz_1e21_V_per_m2": 11.3, "asymmetry": 0.07, "isotope": "17O", "quadrupole_coupling_size_MHz": 6.97, "highest_NQR_line_MHz": 2.09}, "O3": {"Vzz_1e21_V_per_m2": 11.1, "asymmetry": 0.11, "isotope": "17O", "quadrupole_coupling_size_MHz": 6.89, "highest_NQR_line_MHz": 2.06}, "O4": {"Vzz_1e21_V_per_m2": 11.0, "asymmetry": 0.2, "isotope": "17O", "quadrupole_coupling_size_MHz": 6.8, "highest_NQR_line_MHz": 2.02}, "O5": {"Vzz_1e21_V_per_m2": 10.8, "asymmetry": 0.17, "isotope": "17O", "quadrupole_coupling_size_MHz": 6.68, "highest_NQR_line_MHz": 1.99}, "O6": {"Vzz_1e21_V_per_m2": 10.0, "asymmetry": 0.19, "isotope": "17O", "quadrupole_coupling_size_MHz": 6.19, "highest_NQR_line_MHz": 1.84}, "O7": {"Vzz_1e21_V_per_m2": 11.2, "asymmetry": 0.05, "isotope": "17O", "quadrupole_coupling_size_MHz": 6.92, "highest_NQR_line_MHz": 2.08}, "O8": {"Vzz_1e21_V_per_m2": 10.7, "asymmetry": 0.07, "isotope": "17O", "quadrupole_coupling_size_MHz": 6.6, "highest_NQR_line_MHz": 1.98}, "O9": {"Vzz_1e21_V_per_m2": 10.3, "asymmetry": 0.12, "isotope": "17O", "quadrupole_coupling_size_MHz": 6.35, "highest_NQR_line_MHz": 1.9}, "O10": {"Vzz_1e21_V_per_m2": 11.1, "asymmetry": 0.22, "isotope": "17O", "quadrupole_coupling_size_MHz": 6.89, "highest_NQR_line_MHz": 2.05}, "O11": {"Vzz_1e21_V_per_m2": 11.2, "asymmetry": 0.25, "isotope": "17O", "quadrupole_coupling_size_MHz": 6.92, "highest_NQR_line_MHz": 2.05}, "O12": {"Vzz_1e21_V_per_m2": 11.0, "asymmetry": 0.14, "isotope": "17O", "quadrupole_coupling_size_MHz": 6.82, "highest_NQR_line_MHz": 2.04}}}, "structure": {"cell": {"a": 5.271, "b": 5.382, "c": 7.546, "alpha": 90.12, "beta": 90.05, "gamma": 90.73}, "sites": [["Ca", "1a", 0, 0, 0], ["Ca", "1a", 0.0189, 0.9006, 0.4987], ["Ca", "1a", 0.4945, 0.3981, 0.4999], ["Mn", "1a", 0.0066, 0.4502, 0.242], ["Mn", "1a", 0.5118, 0.9423, 0.7553], ["Ir", "1a", 0.0079, 0.4506, 0.7567], ["Ir", "1a", 0.5113, 0.944, 0.2416], ["O", "1a", 0.1011, 0.4373, 0.9993], ["O", "1a", 0.2124, 0.1541, 0.7095], ["O", "1a", 0.2132, 0.1528, 0.288], ["O", "1a", 0.2992, 0.6632, 0.6948], ["O", "1a", 0.2981, 0.6588, 0.3026], ["O", "1a", 0.4249, 0.9114, -0.0017], ["O", "1a", 0.59, 0.9748, 0.4984], ["O", "1a", 0.715, 0.2433, 0.2012], ["O", "1a", 0.7152, 0.2402, 0.7974], ["O", "1a", 0.8191, 0.7544, 0.2169], ["O", "1a", 0.8201, 0.7576, 0.7812], ["O", "1a", 0.923, 0.4606, 0.4996]], "relaxed_in": "r²SCAN+U (U = 1.7 eV on Mn)", "starting_structure": "a calculated one from the Materials Project"}, "ground_state": {"method": "r²SCAN+U", "program": "dft", "energy_above_hull_meV_per_atom": 101, "magnetic_order": "ferrimagnetic"}, "notes_on_the_results": {"notes": ["By Löwdin's projections in the DFT code, Ir1's d orbitals hold 6.69 electrons, and dxy + dx²−y² − (dxz + dyz)/2 − dz² is +0.12, with z along the axis of Vzz; Ir2's d orbitals hold 6.69 electrons, and dxy + dx²−y² − (dxz + dyz)/2 − dz² is +0.09, with z along the axis of Vzz. These counts move charge from anions to cations, so they compare only between sites with like neighbours, and to about 0.03 electron. A positive imbalance makes Vzz more positive, but uneven p orbitals, which aren't counted, often outweigh it.", "The gradient at Ir1 and Ir2 is less sure than the known error says.", "At Ca1, Ca2, Ca3, Mn1, Mn2, O1, O2, O3, O4, O5, O6, O7, O8, O9, O10, O11 and O12, a coarser mesh of k-points may change the gradient by up to a quarter, or by 0.04 × 10²¹ V/m² where it is small.", "The remaining notes are on the crystal's structure and ground state.", "The electrons with a U may settle in several states, and this is the lowest that a search found in this cell.", "The crystal comes out as a metal with its U, which suits insulators: a U favours moments, and an order of charges or orbitals that would open a gap can be missed."]}, "run_times": {"this_property": ["r²SCAN+U single point with electric field gradients (19 atoms, 840 k-points, spin-polarised): 6.3 min on 16 vCPUs (Intel Xeon).", "r²SCAN+U single point with electric field gradients on a coarser k-mesh as a check (19 atoms, 400 k-points, spin-polarised): 2.4 min on 16 vCPUs (Intel Xeon).", "r²SCAN+U single point (19 atoms, 432 k-points, spin-polarised): 4.0 min on 16 vCPUs (AMD EPYC).", "Together these used 3.4 vCPU-hours."]}}